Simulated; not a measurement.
{"formula": "MgWRh2", "space_group": "P4/mmm", "property": "orbital make-up of the electronic states", "method": {"name": "r²SCAN, with Löwdin's projections of the states", "program": "our DFT code", "known_error": "In our tests on 61 crystals, our DFT code and VASP agreed within 0.05 eV on a centre and 1 point on a share nine times in ten, but another choice of orbitals often changes a share by 10 to 60% of itself, and typically moves a centre by 0.1 eV, or by 0.3 for an early metal's d and 0.7 for a metal's p."}, "notes": ["Our DFT code projects the states on free atoms' orbitals, made orthogonal by Löwdin's method, and our own script averages over energy, so counts and shares are approximate.", "A shell's centre is the mean energy of the middle 80% of its filled states, over all its element's atoms, and its marks are the means around their 10% and 90% points. Its count includes its share of the bonds, so a formally empty shell has one too.", "Energies are from the Fermi level, and states are counted down to −12 eV, or −17 for W 5d. A shell may have gaps between its marks, so its centre is a mean and needn't be a level. Weight in a distant band can pull a mark far out, and the centre too.", "Densities of states are of both spins, and are converged to about 5%, except beside narrow peaks and in dips. Those at the Fermi level are averaged over about 0.1 eV, so beside a steep edge they take in its tail.", "The rest of the states lies in shells that aren't named, such as most elements' outer s, or in no orbital, as between the atoms. Most metals' empty p shells aren't projected on, so their neighbours' counts and shares take in part of that weight.", "These states are calculated without spin–orbit coupling, which would split W 5d."], "values": {"filled_shells": {"W 5d": {"electrons_per_atom": 4.8, "centre_eV": -3.02, "lower_mark_eV": -5.3, "upper_mark_eV": -0.5}, "Rh 4d": {"electrons_per_atom": 8.4, "centre_eV": -2.81, "lower_mark_eV": -4.8, "upper_mark_eV": -1.0}}, "states_at_the_fermi_level_per_eV_per_atom": 0.55, "mean_states_per_eV_per_atom_in_ranges_from_the_fermi_level": {"−1.5 to 0 eV": 0.9, "−0.3 to 0 eV": 0.64, "0 to 0.3 eV": 0.48, "0 to 1.5 eV": 0.52}, "shares_at_the_fermi_level_percent": {"Rh 4d": 42, "W 5d": 39, "the rest": 19}, "states_at_the_fermi_level_per_eV_per_atom_of_its_element": {"W 5d": 0.85, "Rh 4d": 0.46}}, "structure": {"cell": {"a": 2.869, "c": 7.168}, "sites": [["Mg", "1a", 0, 0, 0], ["W", "1b", 0, 0, 0.5], ["Rh", "2h", 0.5, 0.5, 0.2548]], "relaxed_in": "r²SCAN", "starting_structure": "a calculated one from the Alexandria database"}, "ground_state": {"method": "r²SCAN", "program": "our DFT code", "energy_above_hull_meV_per_atom": 51, "magnetic_order": "none"}, "notes_on_the_results": {"notes": ["Within 1.5 eV of the Fermi level the density of states, per eV and atom and averaged over about 0.1 eV, is highest (1.21) at the lower end of that range. Within 1.5 eV of the Fermi level it is lowest (0.32) at +0.55 eV."]}, "run_times": {"this_property": ["Our DFT code, r²SCAN single point with density of states (4 atoms, 720 k-points, 4,761-point k-mesh for the density of states): 19 s on 4 vCPUs (AMD EPYC)."]}}